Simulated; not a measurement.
{"material": "amorphous Zr₀.₉Er₀.₁O₁.₉₅ on 4H-SiC", "family": "amorphous insulators on GaN and silicon carbide", "design": {"channel": "4H-SiC", "host": "Zr", "guest": "Er", "share": 0.1, "nitrogen": 0}, "what": "one cell of amorphous Zr₀.₉Er₀.₁O₁.₉₅", "formula": "Er4Zr31O68", "method": "Quenched from the melt with the learned potential PET-MAD, which also gave the vibrations, and relaxed with its cell in r²SCAN (our DFT code). The gap with vibrations is from one snapshot, so its difference from the gap at rest is noisy. A gap is at Γ. It passes over one filled level for every 20 anions, and up to as many empty ones that are spread over fewer than ten atoms. The optical permittivity is from r²SCAN in VASP.", "check_against_measurements": {"summary": "Barriers for holes were compared with 18 photoemission values from three groups, mostly of simple oxides on GaN. A change of insulator within one group's values was 0.63 eV off, against 1.03 eV for predicting no change, but among the metal oxides alone it was hardly better than predicting no change. Barriers for electrons failed the same check (1.6 eV off, no better than no change), and oxynitrides, the interface's own dipole and the other properties are unchecked.", "properties": {"barrier for holes": {"bar": "missed, with an error in a change of 0.63 eV, where 0.5 was allowed and predicting no change gives 1.03", "least_change_taken_as_resolved": "0.65 eV"}}, "failed": {"barrier for electrons": "an error in a change of 1.63 eV, against a bar of 0.50 and 1.60 for predicting no change"}}, "known_limit": "Against 12 measured cases on GaN and SiC, ten of this method's conduction edges were within about 0.8 eV, as often high as low. MgO's was about 3 eV too low, and that of an oxide of Al and Ti 1.5 eV too high. So a change in the barrier for electrons between insulators was no better than predicting none. Where our DFT code holds a lanthanide's 4f shell in the core, it uses pslibrary's PAW files with an added f projector. That projector was set by agreement with VASP, so a repeat in VASP isn't wholly independent.", "caveats": ["The learned potential treated Er as Y. DFT has Er with its 4f shell in the core, so the edges leave out any 4f levels.", "By our own rule, a cell is partly crystallised if its cations' strongest Bragg peak is over half a perfect crystal's. Glassy ones have 0.15 to 0.4 of it, and some lie between.", "The hybrid's gaps of these glasses can miss those of real films by about 2 eV either way. Silica's is 9.9 eV against a measured 8.9 (Afanas'ev and Stesmans, 2000), and MgO's barriers on GaN are 2.3 eV for holes and 0.1 for electrons, against a measured 1.2 and 2.8 (Supardan and colleagues, 2019)."], "quench_ps": 13.8, "partly_crystallised": false, "density_g_cm3": 5.743, "optical_permittivity_zz": 4.431, "gap_ev": {"r2scan": 4.184, "hse06": 5.257, "dielectric_dependent_pbe0": 5.793, "dielectric_dependent_pbe0_with_vibrations": 5.374}, "cations": {"Er": {"anions_around": 7.25, "median_bond_angstrom": 2.311}, "Zr": {"anions_around": 6.516, "median_bond_angstrom": 2.131}}, "largest_force_left_ev_angstrom": 0.051, "structure_from_learned_potential": {"lattice_angstrom": [[11.076, 0.0, 0.0], [0.0, 11.076, 0.0], [0.0, 0.0, 11.076]], "sites_fractional": [["O", 0.4368, 0.1513, 0.7266], ["O", 0.4169, 0.6215, 0.8449], ["O", 0.5035, 0.144, 0.3219], ["O", 0.0074, 0.4307, 0.7263], ["Zr", 0.636, 0.0366, 0.4041], ["Zr", 0.3255, 0.0719, 0.351], ["O", 0.6525, 0.8463, 0.3972], ["Zr", 0.1134, 0.2716, 0.34], ["O", 0.6603, 0.024, 0.0052], ["O", 0.0707, 0.4005, 0.4771], ["Zr", 0.0493, 0.8738, 0.305], ["O", 0.9904, 0.6171, 0.2757], ["Zr", 0.3457, 0.7885, 0.7747], ["O", 0.2394, 0.5569, 0.0564], ["O", 0.2825, 0.7739, 0.9614], ["Zr", 0.1731, 0.6242, 0.2178], ["Zr", 0.9515, 0.7665, 0.6277], ["Zr", 0.0512, 0.1015, 0.0517], ["O", 0.8315, 0.3908, 0.9827], ["Zr", 0.8107, 0.9624, 0.1291], ["O", 0.5188, 0.2249, 0.9663], ["Zr", 0.1005, 0.2992, 0.8193], ["O", 0.6018, 0.5782, 0.6035], ["Er", 0.0728, 0.813, 0.9264], ["O", 0.9317, 0.1296, 0.6502], ["O", 0.6011, 0.3867, 0.7498], ["O", 0.984, 0.0106, 0.2013], ["O", 0.7353, 0.1937, 0.8124], ["O", 0.577, 0.5027, 0.9829], ["O", 0.9332, 0.9599, 0.9699], ["Zr", 0.6265, 0.4025, 0.5567], ["O", 0.0486, 0.1391, 0.4536], ["O", 0.1762, 0.9789, 0.0031], ["Zr", 0.6124, 0.4639, 0.1953], ["O", 0.7724, 0.5582, 0.8229], ["O", 0.6671, 0.2956, 0.1363], ["O", 0.1836, 0.1561, 0.7133], ["O", 0.9853, 0.9203, 0.7347], ["O", 0.5876, 0.9733, 0.5718], ["O", 0.9534, 0.6488, 0.0184], ["Zr", 0.6094, 0.099, 0.7035], ["Zr", 0.5502, 0.1211, 0.1154], ["Zr", 0.8656, 0.3122, 0.1429], ["Er", 0.3183, 0.0654, 0.8762], ["O", 0.8025, 0.091, 0.3839], ["O", 0.715, 0.9659, 0.7817], ["O", 0.4889, 0.69, 0.4115], ["Zr", 0.618, 0.8644, 0.9204], ["O", 0.8079, 0.3979, 0.5123], ["Zr", 0.1366, 0.5201, 0.6149], ["Zr", 0.3, 0.8803, 0.1231], ["O", 0.8728, 0.822, 0.2481], ["O", 0.5021, 0.7914, 0.0601], ["O", 0.2685, 0.244, 0.4554], ["O", 0.0548, 0.2632, 0.1499], ["O", 0.8108, 0.4838, 0.2282], ["O", 0.4151, 0.9153, 0.2939], ["O", 0.1186, 0.7889, 0.143], ["Zr", 0.3187, 0.7064, 0.4837], ["Zr", 0.6052, 0.7708, 0.5613], ["O", 0.2841, 0.5296, 0.4801], ["O", 0.6769, 0.1976, 0.5585], ["O", 0.2625, 0.0113, 0.5106], ["Er", 0.2326, 0.3595, 0.086], ["O", 0.9852, 0.1775, 0.8933], ["O", 0.6454, 0.9812, 0.2206], ["O", 0.6502, 0.6452, 0.1983], ["O", 0.1863, 0.7463, 0.3665], ["Zr", 0.8726, 0.054, 0.8131], ["Zr", 0.4071, 0.6196, 0.0299], ["O", 0.2229, 0.6822, 0.6464], ["O", 0.4591, 0.9254, 0.8417], ["O", 0.4575, 0.3428, 0.5456], ["O", 0.2136, 0.2177, 0.9528], ["O", 0.9245, 0.3089, 0.3315], ["O", 0.9906, 0.6099, 0.5317], ["Zr", 0.5415, 0.7868, 0.261], ["O", 0.2182, 0.9155, 0.761], ["O", 0.1826, 0.4426, 0.2686], ["Zr", 0.8704, 0.21, 0.4961], ["O", 0.3981, 0.0348, 0.0755], ["Zr", 0.3241, 0.2534, 0.6277], ["O", 0.6101, 0.753, 0.7721], ["O", 0.1997, 0.9814, 0.2553], ["O", 0.5841, 0.4278, 0.3691], ["O", 0.0139, 0.6748, 0.7819], ["O", 0.3515, 0.7034, 0.1991], ["Zr", 0.9384, 0.5288, 0.8772], ["Zr", 0.6596, 0.3268, 0.9182], ["Zr", 0.8397, 0.6679, 0.1569], ["Zr", 0.1042, 0.0215, 0.6054], ["O", 0.4291, 0.457, 0.1707], ["Er", 0.3803, 0.3923, 0.3633], ["O", 0.7558, 0.8033, 0.0413], ["O", 0.0264, 0.8824, 0.4963], ["O", 0.7853, 0.7653, 0.5934], ["O", 0.4253, 0.7947, 0.6095], ["O", 0.2744, 0.2235, 0.2401], ["Zr", 0.5972, 0.5729, 0.7948], ["O", 0.8485, 0.1453, 0.0917], ["Zr", 0.9282, 0.4901, 0.4019], ["O", 0.0796, 0.4187, 0.9513], ["O", 0.2409, 0.3907, 0.7105]]}, "structure_after_r2scan": {"lattice_angstrom": [[11.063, -0.006, -0.11], [-0.006, 11.095, 0.092], [-0.11, 0.092, 10.804]], "sites_fractional": [["O", 0.4343, 0.1637, 0.7032], ["O", 0.4102, 0.6184, 0.8292], ["O", 0.5056, 0.1205, 0.3178], ["O", 0.0137, 0.4443, 0.7538], ["Zr", 0.6373, 0.0233, 0.4083], ["Zr", 0.3289, 0.0712, 0.3428], ["O", 0.6325, 0.8294, 0.3982], ["Zr", 0.1263, 0.27, 0.361], ["O", 0.6754, 0.0144, 0.006], ["O", 0.0961, 0.3901, 0.5065], ["Zr", 0.0657, 0.8962, 0.3319], ["O", 0.9696, 0.5861, 0.2842], ["Zr", 0.3691, 0.8066, 0.7652], ["O", 0.2208, 0.5526, 0.032], ["O", 0.2811, 0.7829, 0.9396], ["Zr", 0.132, 0.6291, 0.1863], ["Zr", 0.9507, 0.773, 0.6397], ["Zr", 0.0632, 0.0831, 0.0745], ["O", 0.8204, 0.3732, 0.9467], ["Zr", 0.8164, 0.9602, 0.1441], ["O", 0.5209, 0.181, 0.9287], ["Zr", 0.108, 0.3056, 0.838], ["O", 0.6078, 0.5709, 0.5977], ["Er", 0.0737, 0.8179, 0.9264], ["O", 0.9322, 0.1238, 0.6471], ["O", 0.6038, 0.3838, 0.7418], ["O", 0.9778, 0.012, 0.2205], ["O", 0.7354, 0.1773, 0.802], ["O", 0.5702, 0.4843, 0.9719], ["O", 0.9371, 0.9573, 0.9857], ["Zr", 0.6231, 0.3825, 0.5429], ["O", 0.041, 0.129, 0.4428], ["O", 0.184, 0.989, 0.976], ["Zr", 0.6136, 0.4515, 0.176], ["O", 0.7631, 0.5999, 0.851], ["O", 0.6351, 0.2797, 0.1143], ["O", 0.1753, 0.1763, 0.7191], ["O", 0.0091, 0.9226, 0.7507], ["O", 0.602, 0.9655, 0.5827], ["O", 0.9743, 0.6441, 0.0435], ["Zr", 0.5981, 0.0749, 0.726], ["Zr", 0.5574, 0.1071, 0.1109], ["Zr", 0.9062, 0.3214, 0.1158], ["Er", 0.3338, 0.0887, 0.8746], ["O", 0.8007, 0.078, 0.3741], ["O", 0.7379, 0.9448, 0.7903], ["O", 0.4501, 0.6676, 0.3917], ["Zr", 0.639, 0.8529, 0.9221], ["O", 0.8114, 0.3907, 0.5163], ["Zr", 0.153, 0.551, 0.6524], ["Zr", 0.2945, 0.882, 0.1098], ["O", 0.8845, 0.8139, 0.2623], ["O", 0.5036, 0.7813, 0.0505], ["O", 0.2579, 0.1712, 0.4892], ["O", 0.0824, 0.2455, 0.1676], ["O", 0.7998, 0.4704, 0.166], ["O", 0.3939, 0.8975, 0.2904], ["O", 0.1184, 0.8134, 0.1312], ["Zr", 0.2954, 0.7461, 0.475], ["Zr", 0.6065, 0.7555, 0.5666], ["O", 0.2678, 0.5642, 0.5071], ["O", 0.6702, 0.1954, 0.5425], ["O", 0.2239, 0.9409, 0.4606], ["Er", 0.2417, 0.3644, 0.1082], ["O", 0.0021, 0.1724, 0.9076], ["O", 0.6406, 0.9637, 0.22], ["O", 0.6477, 0.6377, 0.2094], ["O", 0.1537, 0.7339, 0.349], ["Zr", 0.8824, 0.0574, 0.8183], ["Zr", 0.3888, 0.6154, 0.0175], ["O", 0.2184, 0.7262, 0.6576], ["O", 0.486, 0.9521, 0.8323], ["O", 0.4353, 0.3681, 0.526], ["O", 0.247, 0.2511, 0.9512], ["O", 0.9392, 0.3198, 0.3317], ["O", 0.0016, 0.6152, 0.5524], ["Zr", 0.5264, 0.7728, 0.2531], ["O", 0.2596, 0.955, 0.7263], ["O", 0.1874, 0.4664, 0.2748], ["Zr", 0.8669, 0.1998, 0.4878], ["O", 0.3969, 0.037, 0.0757], ["Zr", 0.3188, 0.2757, 0.6281], ["O", 0.5791, 0.7534, 0.7677], ["O", 0.1977, 0.015, 0.2232], ["O", 0.5855, 0.4264, 0.3578], ["O", 0.0183, 0.6744, 0.7951], ["O", 0.329, 0.7016, 0.1775], ["Zr", 0.9266, 0.5314, 0.8927], ["Zr", 0.6519, 0.3074, 0.9107], ["Zr", 0.8314, 0.6645, 0.1703], ["Zr", 0.1226, 0.0249, 0.6101], ["O", 0.4223, 0.4725, 0.1583], ["Er", 0.3818, 0.4811, 0.3655], ["O", 0.7656, 0.7967, 0.0487], ["O", 0.0076, 0.892, 0.5108], ["O", 0.7832, 0.7642, 0.6051], ["O", 0.428, 0.8102, 0.5875], ["O", 0.2934, 0.2478, 0.2737], ["Zr", 0.5922, 0.5646, 0.7946], ["O", 0.8555, 0.1544, 0.1017], ["Zr", 0.9513, 0.4809, 0.4357], ["O", 0.0415, 0.4023, 0.0001], ["O", 0.246, 0.4082, 0.7337]]}, "run_times": ["r²SCAN and HSE06 on the channel's crystal in our DFT code (8 atoms): 8 s on 16 vCPUs (Intel Xeon).", "melt, quench and vibrations of the glass with PET-MAD, 6 runs (103 atoms): 2,285 to 2,476 s each on 4 vCPUs (AMD EPYC).", "r²SCAN relaxation of the glass in our DFT code, 6 runs (103 atoms): 302 to 1,000 s each on 16 vCPUs (AMD EPYC, Intel Xeon).", "levels of the glass in our DFT code, once with HSE06 and twice with dielectric-dependent PBE0, 6 runs (103 atoms): 288 to 442 s each on 16 vCPUs (AMD EPYC, Intel Xeon).", "melt and quench of the insulator on the channel with PET-MAD, 10 runs (283 atoms): 792 to 1,653 s each on 16 vCPUs (AMD EPYC, Intel Xeon).", "r²SCAN relaxation of the stack in our DFT code, 10 runs (379 atoms): 238 to 551 s each on 16 vCPUs (AMD EPYC)."]}